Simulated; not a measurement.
{"formula": "Rb2NaLuBr6", "space_group": "Fm-3m", "property": "relaxed structure and formation energy", "method": {"name": "r²SCAN+rVV10", "program": "dft"}, "notes": ["A learned potential took the relaxation's first steps, and DFT finished it. No distortion of lower symmetry was looked for, except any that an order of spins or orbitals brings, so the crystal may be unstable against one.", "The hull is built from a list of measured and predicted phases of these elements, in the same method. Most of those were relaxed by a learned potential and then loosely by DFT, which in a few left the potential's cell as it was.", "The formation energy is relative to bcc Rb, bcc Na, hcp Lu (ferromagnetic in r²SCAN+rVV10, unlike the real metal; the moments lower that metal by about 25 meV per Lu atom) and solid Br₂.", "The gap of a halide in r²SCAN+rVV10 is typically 25 to 35% too narrow, by our tests."], "values": {"formation_energy_eV_per_atom": -2.011, "energy_above_hull_meV_per_atom": 20, "cohesive_energy_eV_per_atom": 3.64, "band_gap_eV": 4.86, "gap_is_direct": true, "least_direct_gap_eV": 4.86, "density_g_per_cm3": 4.19, "volume_Å3_per_atom": 33.61, "magnetic_order": "none", "dimensions_of_bonding": 3, "is_polar": false, "nearest_neighbours_Å": {"Lu–Br": 2.71, "Na–Br": 2.81, "Rb–Br": 3.9}, "neighbours": {"Rb": "12 Br at 3.90 Å [RbBr₁₂ cuboctahedron]", "Na": "6 Br at 2.81 Å [NaBr₆ octahedron]", "Lu": "6 Br at 2.71 Å [LuBr₆ octahedron]", "Br": "1 Lu at 2.71 Å, 1 Na at 2.81 Å and 4 Rb at 3.90 Å"}, "lowest_mixture_of_other_formulas": [{"formula": "Rb3LuBr6", "space_group": "P2_1/c", "share_of_atoms": 0.667, "formation_energy_eV_per_atom": -2.076, "structure_is_by_analogy": true}, {"formula": "NaBr", "space_group": "Fm-3m", "share_of_atoms": 0.2, "formation_energy_eV_per_atom": -1.8, "structure_is_from": "the Materials Project"}, {"formula": "LuBr3", "space_group": "C2/m", "share_of_atoms": 0.133, "formation_energy_eV_per_atom": -2.062, "structure_is_by_analogy": true}], "energy_above_that_mixture_meV_per_atom": 8}, "structure": {"cell": {"a": 11.037}, "sites": [["Rb", "8c", 0.25, 0.25, 0.25], ["Na", "4a", 0, 0, 0], ["Lu", "4b", 0.5, 0.5, 0.5], ["Br", "24e", 0.2546, 0, 0]], "relaxed_in": "r²SCAN+rVV10", "before_relaxation": {"source": "a calculated one from the Alexandria database", "space_group": "Fm-3m", "cell": {"a": 11.302}, "sites": [["Rb", "8c", 0.25, 0.25, 0.25], ["Na", "4a", 0, 0, 0], ["Lu", "4b", 0.5, 0.5, 0.5], ["Br", "24e", 0.2578, 0, 0]]}}, "notes_on_the_results": {"notes": ["Through its 6 Br, Na shares corners with 6 Lu. Through its 6 Br, Lu shares corners with 6 Na. That count leaves out Rb.", "The crystal lies 20 meV per atom above another structure of this formula, one from our own calculations in space group P2_1/c. That structure has a formation energy of −2.031 eV per atom and 33.0 Å³ per atom, and is listed with 20 atoms in its primitive cell. On its own mesh of k-points, that structure's gap is 5.3 eV in r²SCAN+rVV10.", "The relaxed crystal is itself among the listed phases, one built by analogy with a form of Rb₂NaYBr₆.", "No moments survive from a start with parallel spins.", "The band gap is direct, at Γ."], "on_the_method": {"known_error": "On compounds with a large volume per atom in our tests, it missed measured formation enthalpies by 0.06 eV per atom and volumes by 1.7% on average. Its competing phases and elements may have used any of our builds. Put on one zero, their energies agreed within 0.13 meV per atom in nine of ten, but about one magnetic run in fifty ended in another state."}}, "run_times": {"relaxation_and_ground_state": ["The learned potential PET-MAD, first guess at the structure, which DFT may not use (10 atoms): 18 s on 4 vCPUs (AMD EPYC).", "r²SCAN+rVV10 single point (10 atoms, 3×3×3 k-mesh, spin-polarised): 5 s on 4 vCPUs (AMD EPYC).", "r²SCAN+rVV10 relaxation (10 atoms, 3×3×3 k-mesh, 5 steps): 10 s on 4 vCPUs (AMD EPYC).", "r²SCAN+rVV10 relaxation (10 atoms, 5×5×5 k-mesh, 2 steps): 4 s on 16 vCPUs (Intel Xeon).", "r²SCAN+rVV10 single point with band energies, 2 runs (10 atoms, 3×3×3 k-mesh): 5 s (bands at 2 k-points) and 7 s (bands at 20 k-points) on 4 vCPUs (AMD EPYC).", "Together these used 4.1 vCPU-minutes."]}}